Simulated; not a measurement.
{"series": "Core levels after adsorption of the compounds MF3 on bare anatase TiO₂(101)", "what_changes": "the central atom M", "about": "These values are gathered from the members' own records, and the series may have further members that aren't given here. A pair of members is compared in the methods that have both. The methods disagree on it if two put it in opposite orders, each by more than any stated margin, and it's otherwise too close to tell if one is within that margin. Signs are counted likewise. A percentage is null where the mean size is within the margin. Agreement between methods doesn't show that they're right.", "quantities": [{"quantity": "shift of the named atom's line from the free molecule's, in eV", "methods_and_checks": ["Plane-wave PAW DFT in VASP 6.6.1, as the difference of total energies with and without a core hole, corrected on a surface for the hole's periodic images. Each functional takes the same structure, which r²SCAN+rVV10 in our DFT code relaxed, mostly from a learned potential's proposal. Each element's binding energies are tied to one measured line, so the functionals' agreement on their size shows little, and it's their changes between members that test them. The runs have a frozen core, and on our test molecules r²SCAN's 2p shifts of Al, Si, P and S were on average 6 to 7% larger than all-electron PySCF's, by up to 0.6 eV, and some metals' were off by as large a share or more. A small shift whose initial- and final-state parts nearly cancel can be off by a larger one. A member with unlike atoms of an element gives the sort that its note names. Unless the quantity names an element, that atom can be of another element from one member to the next, as the one that binds comes first. Outside metals each face has its own zero, its vacuum level, so a change of binding energy between faces includes that of their potentials, and spectra wouldn't show it as it stands. Members can differ in their site and coverage, and their own records have the known errors."], "members": [{"member": "BF3", "note": "1s of B in BF3, bonded to 3 F, and to O of the surface; counted from free BF3's B bonded to 3 F; its sort is unchecked against measurements", "r²SCAN": -3.86, "HSE06": -3.85, "PBEsol": -3.83}, {"member": "NF3", "note": "1s of N in NF3, bonded to 3 F, and to Ti of the surface; counted from free NF3's N bonded to 3 F; its own record has a doubt; its sort is unchecked against measurements. Its energy was slow to settle, probably as electrons drifted into a level that the hole pulls down, so every functional's value may include some or all of that transfer.", "HSE06": -0.79, "PBEsol": -1.1}, {"member": "ClF3", "note": "2p3/2 of Cl in ClF3, bonded to 3 F, and to O of the surface; counted from free ClF3's Cl bonded to 3 F; its own record has a doubt; its sort is unchecked against measurements. Its energy was slow to settle, probably as electrons drifted into a level that the hole pulls down, so every functional's value may include some or all of that transfer.", "r²SCAN": -3.31, "HSE06": -2.86, "PBEsol": -3.34}]}, {"quantity": "F 1s binding energy from the clean face's vacuum level, in eV", "methods_and_checks": ["Plane-wave PAW DFT in VASP 6.6.1, as the difference of total energies with and without a core hole, corrected on a surface for the hole's periodic images. Each functional takes the same structure, which r²SCAN+rVV10 in our DFT code relaxed, mostly from a learned potential's proposal. Each element's binding energies are tied to one measured line, so the functionals' agreement on their size shows little, and it's their changes between members that test them. The runs have a frozen core, and on our test molecules r²SCAN's 2p shifts of Al, Si, P and S were on average 6 to 7% larger than all-electron PySCF's, by up to 0.6 eV, and some metals' were off by as large a share or more. A small shift whose initial- and final-state parts nearly cancel can be off by a larger one. A member with unlike atoms of an element gives the sort that its note names. Unless the quantity names an element, that atom can be of another element from one member to the next, as the one that binds comes first. Outside metals each face has its own zero, its vacuum level, so a change of binding energy between faces includes that of their potentials, and spectra wouldn't show it as it stands. Members can differ in their site and coverage, and their own records have the known errors."], "members": [{"member": "BF3", "note": "1s of F in BF3, bonded to B, and to Ti of the surface; its sort is unchecked against measurements", "r²SCAN": 690.99, "HSE06": 691.02, "PBEsol": 690.94}, {"member": "NF3", "note": "1s of F in NF3, bonded to N; its own record has a doubt; its sort is unchecked against measurements. Its energy was slow to settle, probably as electrons drifted into a level that the hole pulls down, so every functional's value may include some or all of that transfer.", "HSE06": 694.16, "PBEsol": 693.84}, {"member": "ClF3", "note": "1s of F in ClF3, bonded to Cl, and to Ti of the surface; its own record has a doubt; its sort is unchecked against measurements. Its energy was slow to settle, probably as electrons drifted into a level that the hole pulls down, so every functional's value may include some or all of that transfer.", "r²SCAN": 690.52, "HSE06": 690.55, "PBEsol": 690.48}]}, {"quantity": "shift from the substrate's own line, of a surface atom that the species has changed, in eV", "methods_and_checks": ["Plane-wave PAW DFT in VASP 6.6.1, as the difference of total energies with and without a core hole, corrected on a surface for the hole's periodic images. Each functional takes the same structure, which r²SCAN+rVV10 in our DFT code relaxed, mostly from a learned potential's proposal. Each element's binding energies are tied to one measured line, so the functionals' agreement on their size shows little, and it's their changes between members that test them. The runs have a frozen core, and on our test molecules r²SCAN's 2p shifts of Al, Si, P and S were on average 6 to 7% larger than all-electron PySCF's, by up to 0.6 eV, and some metals' were off by as large a share or more. A small shift whose initial- and final-state parts nearly cancel can be off by a larger one. A member with unlike atoms of an element gives the sort that its note names. Unless the quantity names an element, that atom can be of another element from one member to the next, as the one that binds comes first. Outside metals each face has its own zero, its vacuum level, so a change of binding energy between faces includes that of their potentials, and spectra wouldn't show it as it stands. Members can differ in their site and coverage, and their own records have the known errors."], "members": [{"member": "BF3", "note": "2p3/2 of surface Ti bonded to 5 O, and to F of the species; its sort is unchecked against measurements", "r²SCAN": 0.24, "HSE06": 0.27, "PBEsol": 0.21}, {"member": "NF3", "note": "2p3/2 of surface Ti bonded to 5 O, and to N of the species; its sort is unchecked against measurements", "r²SCAN": -0.08, "HSE06": -0.13, "PBEsol": -0.07}, {"member": "ClF3", "note": "1s of surface O bonded to 3 Ti, and to Cl of the species; its sort is unchecked against measurements", "r²SCAN": 0.89, "HSE06": 0.89, "PBEsol": 0.9}], "agreement": {"margin": 0.1, "all methods": {"on_each_member's_sign": {"agree": 2, "disagree": 0, "too_close_to_tell": 1}, "on_each_pair's_order": {"agree": 3, "disagree": 0}}, "HSE06 against r²SCAN": {"on_each_member's_sign": {"agree": 2, "disagree": 0, "too_close_to_tell": 1}, "on_each_pair's_order": {"agree": 3, "disagree": 0}, "mean_difference": -0.00667, "mean_absolute_difference_as_percent_of_the_mean_size": 6.6, "mean_absolute_difference_in_changes_between_members_as_percent_of_their_mean_size": 8.2}, "PBEsol against r²SCAN": {"on_each_member's_sign": {"agree": 2, "disagree": 0, "too_close_to_tell": 1}, "on_each_pair's_order": {"agree": 3, "disagree": 0}, "mean_difference": -0.00333, "mean_absolute_difference_as_percent_of_the_mean_size": 4.1, "mean_absolute_difference_in_changes_between_members_as_percent_of_their_mean_size": 4.1}}}]}